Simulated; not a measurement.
{"formula": "Ag2MnBr6", "space_group": "Pnnm", "property": "orbital make-up of the electronic states", "method": {"name": "r²SCAN+U+rVV10 (U = 1.7 eV on Mn), with Löwdin's projections of the states", "program": "our DFT code", "known_error": "In our tests on eleven compounds of Cr to Ni, VASP's U, which acts on other orbitals than our DFT code's, gave the d states 1 to 9 points more of the valence edge, in one made the lowest empty state another band's, and moved the d states' centre up by up to 0.4 eV and the anion's p down by up to 0.6 in the five where those were compared, while another choice of orbitals often changes a share by 10 to 60% of itself."}, "notes": ["Our DFT code projects the states on free atoms' orbitals, made orthogonal by Löwdin's method, and our own script averages over energy, so counts and shares are approximate.", "A shell's centre is the mean energy of the middle 80% of its filled states, over all its element's atoms, and its marks are the means around their 10% and 90% points. Its count includes its share of the bonds, so a formally empty shell has one too.", "Energies are from the Fermi level, and states are counted down to −12 eV, or −17 for Br 4p. A shell may have gaps between its marks, so its centre is a mean and needn't be a level. Weight in a distant band can pull a mark far out, and the centre too.", "The U lowers the filled states of the shell that it acts on and raises the empty ones, so these figures depend on its size.", "Densities of states are of both spins, and are converged to about 5%, except beside narrow peaks and in dips. Those at the Fermi level are averaged over about 0.1 eV, so beside a steep edge they take in its tail.", "The rest of the states lies in shells that aren't named, such as most elements' outer s, or in no orbital, as between the atoms. Most metals' empty p shells aren't projected on, so their neighbours' counts and shares take in part of that weight.", "These states are calculated without spin–orbit coupling, which would split Br 4p.", "The remaining notes are on the crystal's structure and ground state.", "r²SCAN+U+rVV10 can choose the wrong magnetic order, or give one to a crystal that really has none."], "caution": "The crystal's structure or ground state is in some doubt; see the notes after the results.", "structure": {"cell": {"a": 6.141, "b": 6.751, "c": 11.526}, "sites": [["Ag", "4e", 0, 0, 0.1715], ["Mn", "2c", 0, 0.5, 0], ["Br", "4g", 0.2441, 0.1781, 0], ["Br", "8h", 0.2453, 0.6674, 0.1608]], "relaxed_in": "r²SCAN+U+rVV10 (U = 1.7 eV on Mn)", "starting_structure": "a calculated one from the Alexandria database"}, "values": {"filled_shells": {"Ag 4d": {"electrons_per_atom": 9.7, "centre_eV": -3.35, "lower_mark_eV": -4.5, "upper_mark_eV": -1.4}, "Mn 3d": {"electrons_per_atom": 5.2, "centre_eV": -3.71, "lower_mark_eV": -4.6, "upper_mark_eV": -1.5}, "Br 4p": {"electrons_per_atom": 5.4, "centre_eV": -2.36, "lower_mark_eV": -4.5, "upper_mark_eV": -0.6}}, "states_at_the_fermi_level_per_eV_per_atom": 0.61, "mean_states_per_eV_per_atom_in_ranges_from_the_fermi_level": {"−1.5 to 0 eV": 0.97, "−0.3 to 0 eV": 0.78, "0 to 0.3 eV": 0.58, "0 to 1.5 eV": 0.15}, "shares_at_the_fermi_level_percent": {"Br 4p": 72, "Ag 4d": 20, "Mn 3d": 6, "the rest": 1}, "states_at_the_fermi_level_per_eV_per_atom_of_its_element": {"Ag 4d": 0.56, "Mn 3d": 0.35, "Br 4p": 0.66}}, "ground_state": {"method": "r²SCAN+U+rVV10", "program": "our DFT code", "energy_above_hull_meV_per_atom": 38, "magnetic_order": "ferrimagnetic"}, "notes_on_the_results": {"notes": ["Within 1.5 eV of the Fermi level the density of states, per eV and atom and averaged over about 0.1 eV, is highest (1.25) at −0.65 eV. Within 1.5 eV of the Fermi level it is lowest (0.000) at the upper end of that range.", "The remaining notes are on the crystal's structure and ground state.", "The electrons with a U may settle in several states, and this is the lowest that a search found in this cell.", "The crystal comes out as a metal with its U, which suits insulators: a U favours moments, and an order of charges or orbitals that would open a gap can be missed."]}, "run_times": {"this_property": ["Our DFT code, r²SCAN+U+rVV10 single point with density of states (18 atoms, 108 k-points, 660-point k-mesh for the density of states, spin-polarised): 2.0 min on 16 vCPUs (AMD EPYC)."]}}